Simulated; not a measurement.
{"formula": "LiSr4B3N6", "space_group": "Im-3m", "property": "relaxed structure and formation energy", "method": {"name": "r²SCAN", "program": "dft", "known_error": "On compounds other than oxides and halides in our tests, it missed measured formation enthalpies by 0.06 eV per atom and volumes by 1.6% on average. Its competing phases and elements may have used any of our builds. Put on one zero, their energies agreed within 0.13 meV per atom in nine of ten, but about one magnetic run in fifty ended in another state."}, "notes": ["A learned potential took the relaxation's first steps, and DFT finished it. No distortion of lower symmetry was looked for, except any that an order of spins or orbitals brings, so the crystal may be unstable against one.", "The hull is built from a list of measured and predicted phases of these elements, in the same method. Most of those were relaxed by a learned potential and then loosely by DFT, which in a few left the potential's cell as it was.", "The formation energy is relative to bcc Li, fcc Sr (ferromagnetic in r²SCAN, unlike the real metal; the moments lower that metal by about 8 meV per Sr atom), α-rhombohedral B and N₂ molecules.", "Our list of phases has no other structure of this formula, so none was compared.", "The gap in r²SCAN is typically 20 to 30% too narrow, by our tests."], "values": {"formation_energy_eV_per_atom": -1.28, "energy_above_hull_meV_per_atom": 0, "cohesive_energy_eV_per_atom": 5.28, "band_gap_eV": 2.59, "gap_is_direct": false, "least_direct_gap_eV": 3.48, "density_g_per_cm3": 3.81, "volume_Å3_per_atom": 14.74, "magnetic_order": "none", "dimensions_of_bonding": 3, "is_polar": false, "nearest_neighbours_Å": {"B–N": 1.34, "Li–N": 2.38, "Sr–N": 2.68}, "neighbours": {"Li": "6 N at 2.38 Å [LiN₆ octahedron]", "Sr": "6 N at 2.68 Å [SrN₆ octahedron, angles 78 to 102°]", "B": "2 N at 1.34 Å (180° apart)", "N": "1 B at 1.34 Å, 1 Li at 2.38 Å and 4 Sr at 2.68 Å"}, "shortest_distances_of_other_pairs_Å": {"Li–Sr": 3.22, "Sr–Sr": 3.72}, "lowest_mixture_of_other_formulas": [{"formula": "Sr3B2N4", "space_group": "P2_12_12_1", "share_of_atoms": 0.857, "formation_energy_eV_per_atom": -1.288, "structure_is_from": "OQMD"}, {"formula": "Li3BN2", "space_group": "P2_1/c", "share_of_atoms": 0.143, "formation_energy_eV_per_atom": -0.96, "structure_is_from": "the Materials Project"}], "energy_above_that_mixture_meV_per_atom": -39}, "measured": ["Measured at an unlisted temperature: a = 7.456 Å (Zeitschrift für Kristallographie, 1996; COD 8103449). The relaxed volume is 0.4% smaller. In the measured cell, the relaxed fractional coordinates put every atom within 0.02 Å of its measured place.", "Measured: density 3.797 g/cm³ (cubic, X-ray density).", "Measured: volume 14.80 Å³/atom (diffraction)."], "structure": {"cell": {"a": 7.445}, "sites": [["Li", "2a", 0, 0, 0], ["Sr", "8c", 0.25, 0.25, 0.25], ["B", "6b", 0, 0.5, 0.5], ["N", "12e", 0.3198, 0, 0]], "relaxed_in": "r²SCAN", "before_relaxation": {"source": "a measured one from the Crystallography Open Database", "space_group": "Im-3m", "cell": {"a": 7.456}, "sites": [["Li", "2a", 0, 0, 0], ["Sr", "8c", 0.25, 0.25, 0.25], ["B", "6b", 0, 0.5, 0.5], ["N", "12e", 0.3179, 0, 0]]}}, "notes_on_the_results": {"notes": ["Through its 6 N, Li shares faces with 8 Sr. Through its 6 N, Sr shares faces with 2 Li, edges with 6 Sr, and corners with 6 Sr (Sr–N–Sr 158°). That count leaves out B.", "The relaxed crystal is itself among the listed phases, one from the Materials Project, and the Materials Project or the COD lists a sample in its space group.", "No moments survive from a start with parallel spins.", "The band gap is indirect, from H to Γ. The least direct gap lies at Γ."]}, "run_times": {"relaxation_and_ground_state": ["r²SCAN single point, 2 runs (14 atoms): 7 s (6×6×6 k-mesh) and 10 s (4×4×4 k-mesh, spin-polarised) on 4 vCPUs (AMD EPYC).", "r²SCAN relaxation (14 atoms, 4×4×4 k-mesh, 5 steps): 7 s on 4 vCPUs (AMD EPYC).", "r²SCAN single point with band energies, 3 runs (14 atoms, 4×4×4 k-mesh): from 7 s (bands at 11 k-points) to 9 s (bands at 32 k-points) on 4 vCPUs (AMD EPYC), summing to 23 s.", "Together these used 3.1 vCPU-minutes."]}}